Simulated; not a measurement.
{"series": "Exchange of H in AsH2(tBu) with a co-reactant, in the gas", "what_changes": "the co-reactant", "about": "These values are gathered from the members' own records, and the series may have further members that aren't given here. A pair of members is compared in the methods that have both. The methods disagree on it if two put it in opposite orders, each by more than any stated margin, and it's otherwise too close to tell if one is within that margin. Signs are counted likewise. A percentage is null where the mean size is within the margin. Agreement between methods doesn't show that they're right.", "quantities": [{"quantity": "the reaction's enthalpy at 298 K, in kJ/mol", "methods_and_checks": ["Single points, in Gaussian bases, on PBE0-D3(BJ) structures, with shared vibrational and spin–orbit terms. CCSD(T) is in a triple-zeta basis, with MP2's correction to quadruple zeta. A member may never have been made. The check that follows covers only the members that are marked as within it. On 30 measured exchange enthalpies (nearly all the mean, per ligand, of replacing all of a centre's halides, methyls or hydrides with HF or water), ωB97M-V is off by a mean of 5 kJ/mol (11%), and passes the marks that were set beforehand."], "members": [{"member": "HF, which leaves F on the centre and gives H–H", "note": "It's within the check.", "ωB97M-V": -2.9, "PBE0-D3(BJ)": 6.4, "r²SCAN-D4": -6.5, "ωB97M(2)": -0.4, "CCSD(T)": 8.5}, {"member": "NH3, which leaves NH2 on the centre and gives H–H", "ωB97M-V": 37.5, "PBE0-D3(BJ)": 41.0, "r²SCAN-D4": 36.6, "ωB97M(2)": 36.8, "CCSD(T)": 38.3}, {"member": "H2O, which leaves OH on the centre and gives H–H", "ωB97M-V": 25.2, "PBE0-D3(BJ)": 31.2, "r²SCAN-D4": 21.3, "ωB97M(2)": 24.4, "CCSD(T)": 28.9}], "agreement": {"margin": 4.0, "all methods": {"on_each_member's_sign": {"agree": 2, "disagree": 1}, "on_each_pair's_order": {"agree": 3, "disagree": 0}}, "PBE0-D3(BJ) against ωB97M-V": {"on_each_member's_sign": {"agree": 2, "disagree": 0, "too_close_to_tell": 1}, "on_each_pair's_order": {"agree": 3, "disagree": 0}, "mean_difference": 6.27, "mean_absolute_difference_as_percent_of_the_mean_size": 28.7, "mean_absolute_difference_in_changes_between_members_as_percent_of_their_mean_size": 14.4}, "r²SCAN-D4 against ωB97M-V": {"on_each_member's_sign": {"agree": 2, "disagree": 0, "too_close_to_tell": 1}, "on_each_pair's_order": {"agree": 3, "disagree": 0}, "mean_difference": -2.8, "mean_absolute_difference_as_percent_of_the_mean_size": 12.8, "mean_absolute_difference_in_changes_between_members_as_percent_of_their_mean_size": 7.4}, "ωB97M(2) against ωB97M-V": {"on_each_member's_sign": {"agree": 2, "disagree": 0, "too_close_to_tell": 1}, "on_each_pair's_order": {"agree": 3, "disagree": 0}, "mean_difference": 0.333, "mean_absolute_difference_as_percent_of_the_mean_size": 6.1, "mean_absolute_difference_in_changes_between_members_as_percent_of_their_mean_size": 8.2}, "CCSD(T) against ωB97M-V": {"on_each_member's_sign": {"agree": 2, "disagree": 0, "too_close_to_tell": 1}, "on_each_pair's_order": {"agree": 3, "disagree": 0}, "mean_difference": 5.3, "mean_absolute_difference_as_percent_of_the_mean_size": 24.2, "mean_absolute_difference_in_changes_between_members_as_percent_of_their_mean_size": 26.2}}}, {"quantity": "the saddle point's enthalpy over the separate reactants at 298 K, in kJ/mol", "methods_and_checks": ["Single points, in Gaussian bases, on PBE0-D3(BJ) structures, with shared vibrational and spin–orbit terms. CCSD(T) is in a triple-zeta basis, with MP2's correction to quadruple zeta. A member may never have been made. The check that follows covers only the members that are marked as within it. A check on 9 measured activation energies (of β-hydride elimination from alkyls of B, Al and Ga, and of the decay of SiH4, Si2H6 and GeH4) missed its marks, as only 5 gave a saddle in PBE0. With ωB97M-V added for such saddles, 9 of the same cases give one, and ωB97M-V is off by a mean of 10 kJ/mol (6.3%), and most on Si2H6, whose saddle lies under its products. Its changes between like molecules are 83% off, and too few are clear for a verdict. Any complex of the two reactants isn't calculated here. Where a Lewis acid meets a base such as NH3 or H2O, the barrier from their complex can be higher by 100 kJ/mol or more."], "members": [{"member": "HF, which leaves F on the centre and gives H–H", "ωB97M-V": 198.1, "PBE0-D3(BJ)": 194.1, "r²SCAN-D4": 182.4, "ωB97M(2)": 206.3, "CCSD(T)": 218.8}, {"member": "NH3, which leaves NH2 on the centre and gives H–H", "ωB97M-V": 229.2, "PBE0-D3(BJ)": 212.6, "r²SCAN-D4": 212.5, "ωB97M(2)": 234.6, "CCSD(T)": 237.9}, {"member": "H2O, which leaves OH on the centre and gives H–H", "ωB97M-V": 225.9, "PBE0-D3(BJ)": 214.6, "r²SCAN-D4": 207.7, "ωB97M(2)": 232.9, "CCSD(T)": 239.8}], "agreement": {"margin": 4.0, "all methods": {"on_each_member's_sign": {"agree": 3, "disagree": 0}, "on_each_pair's_order": {"agree": 2, "disagree": 0, "too_close_to_tell": 1}}, "PBE0-D3(BJ) against ωB97M-V": {"on_each_member's_sign": {"agree": 3, "disagree": 0}, "on_each_pair's_order": {"agree": 2, "disagree": 0, "too_close_to_tell": 1}, "mean_difference": -10.6, "mean_absolute_difference_as_percent_of_the_mean_size": 4.9, "mean_absolute_difference_in_changes_between_members_as_percent_of_their_mean_size": 40.5}, "r²SCAN-D4 against ωB97M-V": {"on_each_member's_sign": {"agree": 3, "disagree": 0}, "on_each_pair's_order": {"agree": 2, "disagree": 0, "too_close_to_tell": 1}, "mean_difference": -16.9, "mean_absolute_difference_as_percent_of_the_mean_size": 7.7, "mean_absolute_difference_in_changes_between_members_as_percent_of_their_mean_size": 8.0}, "ωB97M(2) against ωB97M-V": {"on_each_member's_sign": {"agree": 3, "disagree": 0}, "on_each_pair's_order": {"agree": 2, "disagree": 0, "too_close_to_tell": 1}, "mean_difference": 6.87, "mean_absolute_difference_as_percent_of_the_mean_size": 3.2, "mean_absolute_difference_in_changes_between_members_as_percent_of_their_mean_size": 9.0}, "CCSD(T) against ωB97M-V": {"on_each_member's_sign": {"agree": 3, "disagree": 0}, "on_each_pair's_order": {"agree": 2, "disagree": 0, "too_close_to_tell": 1}, "mean_difference": 14.4, "mean_absolute_difference_as_percent_of_the_mean_size": 6.6, "mean_absolute_difference_in_changes_between_members_as_percent_of_their_mean_size": 38.6}}}]}